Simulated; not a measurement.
{"formula": "Pd6PtIn", "space_group": "C2/m", "property": "Bader charges", "method": {"name": "r²SCAN, with Bader's analysis of the density", "program": "our DFT code", "known_error": "In our tests on over 100 crystals, our DFT code's and VASP's mean charges of an element differed by 0.01 e in the median, and by about 0.3 e at most, in perchlorates, where our DFT code's match a calculation with all the electrons."}, "notes": ["Sites are numbered by element in the order of the structure's list, and are given only where an element's atoms differ by 0.05 e or more.", "A Bader charge is not an oxidation state: in a salt it's usually smaller, and in an alloy it also counts how the atoms share the space.", "Our own script averages the atoms' charges, and gives any maximum of the density on a bond between two like atoms of a non-metal or metalloid to those atoms.", "Electrons between the atoms, as in an electride, count as an atom's unless the density has a maximum there.", "The values leave out spin–orbit coupling."], "values": {"mean_charges_e": {"Pd": -0.11, "Pt": -0.24, "In": 0.87}, "charges_of_unlike_sites_e": {"Pd1": -0.19, "Pd2": -0.03, "Pd3": -0.1}, "mean_basin_volumes_Å3": {"Pd": 15.4, "Pt": 17.2, "In": 14.2}}, "structure": {"cell": {"a": 8.762, "b": 3.965, "c": 8.009, "beta": 117.33}, "sites": [["Pd", "4i", 0.2487, 0, 0.3715], ["Pd", "4i", 0.2518, 0, 0.8774], ["Pd", "4i", 0.4999, 0, 0.752], ["Pt", "2a", 0, 0, 0], ["In", "2c", 0, 0, 0.5]], "relaxed_in": "r²SCAN", "starting_structure": "a calculated one from the Alexandria database"}, "ground_state": {"method": "r²SCAN", "program": "our DFT code", "energy_above_hull_meV_per_atom": 8, "magnetic_order": "none"}, "run_times": {"this_property": ["Our DFT code, r²SCAN single point with Bader charges (8 atoms, 810 k-points): 12 s on 16 vCPUs (AMD EPYC)."]}}